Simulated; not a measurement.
{"formula": "Mg2PdAu8", "space_group": "C2/m", "property": "electric field gradients and quadrupole couplings", "method": {"name": "r²SCAN", "program": "our DFT code", "known_error": "These runs use's own PAW data, which differ from the ground state's."}, "notes": ["The gradients are for atoms at rest. Vzz is the tensor's principal value of largest size. A coupling is the size of eQVzz/h, for the isotope's tabulated quadrupole moment Q (Stone, IAEA, INDC(NDS)-0833, 2021). A site's number counts its element's sites in the structure's order.", "Spin–orbit coupling is left out, which can move the gradients at and beside Au. In our tests it moved some heavy elements' by next to nothing, and Bi's in Bi₂Se₃ by over half."], "caution": "Some of these results are doubtful; see the notes after them.", "structure": {"cell": {"a": 14.801, "b": 4.054, "c": 6.528, "beta": 106.18}, "sites": [["Mg", "4i", 0.366, 0, 0.8202], ["Pd", "2a", 0, 0, 0], ["Au", "4i", 0.0884, 0, 0.4457], ["Au", "4i", 0.181, 0, 0.9082], ["Au", "4i", 0.2696, 0, 0.3628], ["Au", "4i", 0.4548, 0, 0.259]], "relaxed_in": "r²SCAN", "starting_structure": "a calculated one from the Alexandria database"}, "values": {"sites": {"Mg": {"Vzz_1e21_V_per_m2": 0.09, "asymmetry": 0.28, "isotope": "25Mg", "quadrupole_coupling_size_MHz": 0.414, "highest_NQR_line_MHz": 0.123}, "Pd": {"Vzz_1e21_V_per_m2": -5.73, "asymmetry": 0.32, "isotope": "105Pd", "quadrupole_coupling_size_MHz": 91.5, "highest_NQR_line_MHz": 26.9}, "Au1": {"Vzz_1e21_V_per_m2": -8.33, "asymmetry": 0.62, "Vzz_axis": "at 39° to its shortest bond (to Pd)", "isotope": "197Au", "quadrupole_coupling_size_MHz": 110, "highest_NQR_line_MHz": 58.5}, "Au2": {"Vzz_1e21_V_per_m2": 5.93, "asymmetry": 0.87, "Vzz_axis": "at 82° to its shortest bond (to Au)", "isotope": "197Au", "quadrupole_coupling_size_MHz": 78.5, "highest_NQR_line_MHz": 43.9}, "Au3": {"Vzz_1e21_V_per_m2": -5.91, "asymmetry": 0.61, "Vzz_axis": "at 46° to its shortest bond (to Au)", "isotope": "197Au", "quadrupole_coupling_size_MHz": 78.2, "highest_NQR_line_MHz": 41.5}, "Au4": {"Vzz_1e21_V_per_m2": -9.53, "asymmetry": 0.54, "Vzz_axis": "along b", "isotope": "197Au", "quadrupole_coupling_size_MHz": 126, "highest_NQR_line_MHz": 66.0}}}, "ground_state": {"method": "r²SCAN", "program": "our DFT code", "energy_above_hull_meV_per_atom": 6, "magnetic_order": "none"}, "notes_on_the_results": {"notes": ["By Löwdin's projections in our DFT code, Au1's d orbitals hold 9.78 electrons, and dxy + dx²−y² − (dxz + dyz)/2 − dz² is +0.01, with z along the axis of Vzz; Au2's d orbitals hold 9.78 electrons, and dxy + dx²−y² − (dxz + dyz)/2 − dz² is −0.01, with z along the axis of Vzz; Au4's d orbitals hold 9.78 electrons, and dxy + dx²−y² − (dxz + dyz)/2 − dz² is +0.01, with z along the axis of Vzz. These counts move charge from anions to cations, so they compare only between sites with like neighbours, and to about 0.03 electron. A positive imbalance makes Vzz more positive, but uneven p orbitals, which aren't counted, often outweigh it.", "The gradient at Pd is what is left of large parts that cancel. In our repeats of gradients over 0.3 × 10²¹ V/m² that passed our other checks, our DFT code's and VASP's sizes differed by over a quarter at 3 of 36 sites of Pd.", "The gradient at Au1, Au2, Au3 and Au4 is less sure than the known error says. Those of linear gold(I) were 11 to 38% too small, and those of square-planar gold(III) up to 1.9 mm/s off, most of all where the measured one is near zero.", "At Mg and Pd, a coarser mesh of k-points may change the gradient by up to a quarter, or by 0.04 × 10²¹ V/m² where it is small.", "Where the asymmetry is near 1, Vzz's sign and axis say little."]}, "run_times": {"this_property": ["Our DFT code, r²SCAN single point with electric field gradients (11 atoms, 1,080 k-points): 67 s on 16 vCPUs (Intel Xeon).", "Our DFT code, r²SCAN single point with electric field gradients on a coarser k-mesh as a check (11 atoms, 512 k-points): 2.0 min on 4 vCPUs (Intel Xeon).", "Our DFT code, r²SCAN single point (11 atoms, 512 k-points): 22 s on 16 vCPUs (AMD EPYC).", "Together these used 32 vCPU-minutes."]}}